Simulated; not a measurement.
{"formula": "LaNiPtGa2", "space_group": "P4/nmm", "property": "surface energy and work function", "of": {"face": "(1 0 3)", "termination": "NiGa, with Pt at 0.23 Å beneath it as cut"}, "method": {"name": "r²SCAN on a slab", "program": "dft", "known_error": "In our r²SCAN tests, work functions were 0.2 eV too low on average and up to 0.7 (37 faces of 16 crystals), and five elements' mean surface energies within 21% of measurement; compounds' are untested."}, "notes": ["The slab has no spin, so any moment that Ni would take up at the face is left out.", "The surface stress is rough: in our test on one face of a metal, it went from 0.8 to 1.9 N/m with the mesh and the thickness.", "The cut breaks 16.9 La–Ga (3.34 to 3.38 Å), 8.5 La–Ni (3.20 Å), 5.6 La–Pt (3.30 Å), 5.6 Pt–Ga (2.52 to 2.56 Å), 2.8 Ga–Ga (3.07 Å) and 2.8 Ni–Ga (2.41 Å) bonds per nm², for the two new faces together.", "The slab is bare and stoichiometric. A learned potential (PET-OMat) chose its cut and starting positions, from which r²SCAN relaxed it, with its middle held. A reconstruction may have been missed, and no other thickness was tried.", "The values leave out spin–orbit coupling."], "structure": {"origin_choice": 2, "cell": {"a": 4.348, "c": 9.801}, "sites": [["La", "2c", 0.25, 0.25, 0.2393], ["Ni", "2a", 0.75, 0.25, 0], ["Pt", "2c", 0.25, 0.25, 0.6375], ["Ga", "2b", 0.75, 0.25, 0.5], ["Ga", "2c", 0.25, 0.25, 0.8949]], "relaxed_in": "r²SCAN", "starting_structure": "a calculated one from the Open Quantum Materials Database", "slab": {"atoms": 40, "thickness_A": 10.4, "surface_cell": {"a": 4.35, "b": 16.32, "gamma": 90.0}}}, "values": {"surface_energy_J_per_m2": 1.22, "work_function_eV": 3.86, "tensile_surface_stress_averaged_over_directions_N_per_m": 1.1, "outer_atoms_move_out_from_slab_middle_A": {"Ni": -0.45, "Ga": -0.02}}, "ground_state": {"method": "r²SCAN", "program": "dft", "energy_above_hull_meV_per_atom": 8, "magnetic_order": "none"}, "run_times": {"this_property": ["The learned potential PET-OMat, first guess at the structure, which DFT may not use (10 atoms): 11 s on 4 vCPUs (Intel Xeon).", "The learned potential PET-OMat, screening and relaxations of candidate slabs, 3 runs (at most 112 atoms): from 56 s (1 face) to 5.8 min (13 faces) on 16 vCPUs, summing to 7.8 min.", "r²SCAN relaxation in a fixed cell, 4 runs (cell with vacuum): from 33 s (20 atoms, 81 k-points, 4 steps) to 2.5 min (40 atoms, 27 k-points, 5 steps) on 16 vCPUs (Intel Xeon), summing to 5.0 min.", "r²SCAN single point, 8 runs: from 19 s (10 atoms, 1,183 k-points) to 69 s (40 atoms, 52 k-points, cell with vacuum) on 16 vCPUs (Intel Xeon), summing to 5.3 min.", "Together these used 4.9 vCPU-hours.", "These runs were for 4 cuts of its faces together."]}}